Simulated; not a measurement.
{"formula": "NaBC", "space_group": "P-6m2", "property": "band gap", "method": {"name": "HSE06, without phonons or spin–orbit coupling, but for the values that name the coupling", "program": "dft", "known_error": "In our tests on 27 semiconductors to which it gave under 1 eV, HSE06 missed the measured gap by 0.2 eV on average."}, "values": {"band_gap_eV": 0.92, "gap_type": "indirect", "valence_top_at": "K", "conduction_bottom_at": "H", "least_direct_gap_eV": 1.8, "least_direct_gap_at": "H", "band_gap_with_spin_orbit_eV": 0.92}, "structure": {"cell": {"a": 2.806, "c": 4.164}, "sites": [["Na", "1a", 0, 0, 0], ["B", "1d", "1/3", "2/3", 0.5], ["C", "1f", "2/3", "1/3", 0.5]], "relaxed_in": "r²SCAN", "starting_structure": "a calculated one from the Alexandria database"}, "ground_state": {"method": "r²SCAN", "program": "dft", "energy_above_hull_meV_per_atom": 27, "band_gap_eV": 0.65, "magnetic_order": "none"}, "notes_on_the_results": {"notes": ["Spin–orbit coupling doesn't change the gap in r²SCAN on this structure, and so is taken not to change HSE06's."]}, "run_times": {"this_property": ["HSE06 single point with band energies (3 atoms, 700 k-points, bands at 6 k-points): 11 s on 16 vCPUs (Intel Xeon).", "r²SCAN+SOC single point with band energies (3 atoms, 384 k-points, with a search for the band edges over many further k-points): 8 s on 4 vCPUs (Intel Xeon).", "Together these used 3.5 vCPU-minutes.", "Of these, the runs added for a study of the band edges with spin–orbit coupling (methods run: r²SCAN+SOC) used 32 vCPU-seconds.", "A calculation may also rest on runs that weren't added for it."]}}